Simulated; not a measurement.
{"formula": "Ca2CrF6", "space_group": "P4_2/mnm", "property": "orbital make-up of the electronic states", "method": {"name": "r²SCAN+U (U = 1 eV on Cr), with Löwdin's projections of the states", "program": "our DFT code", "known_error": "In our tests on eleven compounds of Cr to Ni, VASP's U, which acts on other orbitals than our DFT code's, gave the d states 1 to 9 points more of the valence edge, in one made the lowest empty state another band's, and moved the d states' centre up by up to 0.4 eV and the anion's p down by up to 0.6 in the five where those were compared, while another choice of orbitals often changes a share by 10 to 60% of itself."}, "notes": ["Our DFT code projects the states on free atoms' orbitals, made orthogonal by Löwdin's method, and our own script averages over energy, so counts and shares are approximate.", "A shell's centre is the mean energy of the middle 80% of its filled states, over all its element's atoms, and its marks are the means around their 10% and 90% points. Its count includes its share of the bonds, so a formally empty shell has one too.", "What a shell has below the lowest energy that is counted, as in the 2s bands of N, O and F, is left out, so its count can be short.", "Energies are from the valence-band top, and states are counted down to −12 eV. A shell may have gaps between its marks, so its centre is a mean and needn't be a level. Weight in a distant band can pull a mark far out, and the centre too.", "The U lowers the filled states of the shell that it acts on and raises the empty ones, so these figures depend on its size.", "The shares of the highest filled and the lowest empty state are means over any states that are degenerate with them. Those within 0.3 eV can differ, since a flatter band nearby can outweigh that state.", "The rest of the states lies in shells that aren't named, such as most elements' outer s, or in no orbital, as between the atoms. Most metals' empty p shells aren't projected on, so their neighbours' counts and shares take in part of that weight.", "The empty d shell of Ca is projected on for the shares, and not for the counts.", "The d shell of Ca is wide enough to take in part of the neighbours' states, so its weight in the filled states can be too high.", "The remaining notes are on the crystal's structure and ground state.", "In our tests on five chlorides and bromides, the gap in r²SCAN with a U was up to 1.5 eV too narrow. We have tested no fluoride, whose gap may be several eV too narrow.", "r²SCAN+U can choose the wrong magnetic order, or give one to a crystal that really has none."], "caution": "The crystal's structure or ground state is in some doubt; see the notes after the results.", "structure": {"cell": {"a": 4.987, "c": 10.617}, "sites": [["Ca", "4e", 0, 0, 0.3344], ["Cr", "2a", 0, 0, 0], ["F", "4f", 0.285, 0.285, 0], ["F", "8j", 0.3125, 0.3125, 0.3369]], "relaxed_in": "r²SCAN+U (U = 1 eV on Cr)", "starting_structure": "a calculated one from the Alexandria database"}, "values": {"filled_shells": {"Cr 3d": {"electrons_per_atom": 4.3, "centre_eV": -1.83, "lower_mark_eV": -6.5, "upper_mark_eV": 0.0}, "F 2p": {"electrons_per_atom": 5.8, "centre_eV": -6.07, "lower_mark_eV": -7.0, "upper_mark_eV": -5.3}}, "shares_within_0.3_eV_of_the_valence_band_top_percent": {"Cr 3d": 82, "F 2p": 13, "Ca 3d": 1, "the rest": 4}, "shares_within_0.3_eV_of_the_conduction_band_bottom_percent": {"Cr 3d": 80, "F 2p": 10, "Ca 3d": 3, "the rest": 8}, "shares_of_the_highest_filled_state_percent": {"Cr 3d": 82, "F 2p": 14, "Ca 3d": 1, "the rest": 4}, "shares_of_the_lowest_empty_state_percent": {"Cr 3d": 66, "F 2p": 6, "Ca 3d": 6, "the rest": 22}, "other_spins_edge_below_the_valence_band_top_eV": 5.0, "other_spins_edge_above_the_conduction_band_bottom_eV": 0.78, "top_and_bottom_have_opposite_spins": false}, "ground_state": {"method": "r²SCAN+U", "program": "our DFT code", "energy_above_hull_meV_per_atom": 98, "magnetic_order": "ferromagnetic", "kind_of_order_is_decided_in_this_method": false}, "notes_on_the_results": {"notes": ["The remaining notes are on the crystal's structure and ground state.", "The magnetic order is undecided, since the lowest states are too close to rank with confidence.", "The gap depends on the order: in r²SCAN+U and on the same k-points, another state, with opposed spins and no net moment, has a gap that is 0.06 eV wider.", "The electrons with a U may settle in several states, and this is the lowest that a search found in this cell."]}, "run_times": {"this_property": ["Our DFT code, r²SCAN+U single point with density of states, 2 runs (18 atoms, 75 k-points, 726-point k-mesh for the density of states, spin-polarised): 26 to 28 s each on 16 vCPUs (AMD EPYC).", "Of these, the runs added for the analysis of the shells (methods run: r²SCAN+U) used 7.5 vCPU-minutes.", "Of these, the runs added for the analysis of the band edges (methods run: r²SCAN+U) used 6.9 vCPU-minutes.", "A calculation may also rest on runs that weren't added for it."]}}